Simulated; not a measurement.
{"formula": "BaSrAuO3", "space_group": "C2/m", "property": "surface energy and work function", "of": {"face": "(2 0 -1)", "terminations": ["half a plane of Ba, with O at 1.11 Å beneath it as cut", "half a plane of Ba, with SrAuO at 0.29 Å beneath it as cut"]}, "method": {"name": "r²SCAN on a slab", "program": "dft", "known_error": "In our r²SCAN tests, work functions were 0.2 eV too low on average and up to 0.7 (37 faces of 16 crystals), and five elements' mean surface energies within 21% of measurement; compounds' are untested."}, "notes": ["The surface stress is rough: in our test on one face of a metal, it went from 0.8 to 1.9 N/m with the mesh and the thickness.", "The cut leaves half of one plane on each side, and a face that ends in a whole plane can have very different values.", "The cut breaks 12.1 Ba–O (2.55 to 2.92 Å), 8.1 Sr–O (2.47 to 2.79 Å) and 2.7 Au–O (2.08 Å) bonds per nm², for the two new faces together.", "The slab's two sides differ, so its energy and stress are their means, and any pair of numbers is in the order of the terminations.", "The slab is bare and stoichiometric. A learned potential (PET-OMat) chose its cut and starting positions, from which r²SCAN relaxed it, with its middle held. A reconstruction may have been missed, and no other thickness was tried.", "The values leave out spin–orbit coupling.", "The remaining notes are on the crystal's structure and ground state.", "The ground state leaves out spin–orbit coupling, which may narrow its gap.", "r²SCAN can choose the wrong magnetic order, or give one to a crystal that really has none."], "caution": "Some of these results are doubtful; see the notes after them.", "values": {"mean_surface_energy_J_per_m2": 0.79, "work_function_eV": [2.93, 2.95], "mean_tensile_surface_stress_averaged_over_directions_N_per_m": 1.7, "outer_atoms_move_out_from_slab_middle_A": [{"Ba": 0.13}, {"Ba": 0.05}]}, "structure": {"cell": {"a": 13.445, "b": 4.377, "c": 7.283, "beta": 105.53}, "sites": [["Ba", "4i", 0.1453, 0, 0.0747], ["Sr", "4i", 0.1467, 0, 0.5709], ["Au", "4i", 0.4982, 0, 0.7342], ["O", "4i", 0.0005, 0, 0.2682], ["O", "4i", 0.3375, 0, 0.6582], ["O", "4i", 0.3421, 0, 0.1844]], "relaxed_in": "r²SCAN", "starting_structure": "a calculated one from the Alexandria database", "slab": {"atoms": 96, "thickness_A": 11.1, "surface_cell": {"a": 8.76, "b": 17.51, "gamma": 104.5}}}, "ground_state": {"method": "r²SCAN", "program": "dft", "energy_above_hull_meV_per_atom": 78, "magnetic_order": "antiferromagnetic", "kind_of_order_is_decided_in_this_method": false}, "notes_on_the_results": {"notes": ["Those differ slightly, which adds to the error of any difference between the runs, and can by itself fail a check.", "Relaxing moves Ba atoms by up to 2.1 Å, so the values are of a face that has rearranged, and may no longer end as it was cut.", "Relaxed in a learned potential, the crystal itself gains a little by distorting, which may have lowered this surface energy by up to 0.04 J/m².", "The slab loses the crystal's weak moments, of up to 0.09 μB, so its energy is counted from the crystal without them. A run can lose moments even where they would lower its energy, so a slab with moments may be lower.", "The final run, on a finer mesh than the relaxation's, leaves forces of up to 0.13 eV/Å, so the moves are rough.", "The remaining notes are on the crystal's structure and ground state.", "The magnetic order is undecided, since the lowest states are too close to rank with confidence.", "In r²SCAN, a gap as narrow as this crystal's is often half the real one, or less."]}, "run_times": {"this_property": ["The learned potential PET-OMat, first guess at the structure, which DFT may not use (24 atoms): 9 s on 4 vCPUs (AMD EPYC).", "The learned potential PET-OMat, screening and relaxations of candidate slabs, 5 runs: from 95 s (at most 96 atoms, 1 face) to 5.9 min (at most 96 atoms, 12 faces) on 16 vCPUs, summing to 17 min.", "r²SCAN relaxation in a fixed cell, 5 runs (spin-polarised, cell with vacuum): from 84 s (48 atoms, 25 k-points, 5 steps) to 20 min (96 atoms, 15 k-points, 9 steps) on 16 vCPUs (AMD EPYC), summing to 28 min.", "r²SCAN single point, 11 runs: from 61 s (24 atoms, 616 k-points) to 12 min (96 atoms, 28 k-points, spin-polarised, cell with vacuum) on 16 vCPUs, summing to 46 min.", "r²SCAN single point (96 atoms, 28 k-points, spin-polarised, cell with vacuum): 7.1 min on 32 vCPUs (Intel Xeon).", "r²SCAN single point with band energies (48 atoms, 56 k-points, bands at 20 k-points, cell with vacuum): 93 s on 16 vCPUs (AMD EPYC).", "r²SCAN single point (48 atoms, 56 k-points, cell with vacuum): 2.3 min on 16 vCPUs (AMD EPYC).", "Together these used 29 vCPU-hours.", "These runs were for 3 cuts of its faces together."]}}